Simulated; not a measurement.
{"formula": "Rb2KH3", "space_group": "Immm", "property": "Bader charges", "method": {"name": "r²SCAN+rVV10, with Bader's analysis of the density", "program": "our DFT code", "known_error": "In our tests on over 100 crystals, our DFT code's and VASP's mean charges of an element differed by 0.01 e in the median, and by about 0.3 e at most, in perchlorates, where our DFT code's match a calculation with all the electrons."}, "notes": ["A Bader charge is not an oxidation state: in a salt it's usually smaller, and in an alloy it also counts how the atoms share the space.", "Our own script averages the atoms' charges, and gives any maximum of the density on a bond between two like atoms of a non-metal or metalloid to those atoms.", "The remaining notes are on the crystal's structure and ground state.", "The gap in r²SCAN+rVV10 is typically 20 to 30% too narrow, by our tests."], "values": {"mean_charges_e": {"Rb": 0.77, "K": 0.79, "H": -0.77}, "mean_basin_volumes_Å3": {"Rb": 31.3, "K": 24.6, "H": 20.8}}, "structure": {"cell": {"a": 4.117, "b": 5.854, "c": 12.408}, "sites": [["Rb", "4i", 0, 0, 0.3333], ["K", "2a", 0, 0, 0], ["H", "2d", 0.5, 0, 0.5], ["H", "4j", 0.5, 0, 0.1579]], "relaxed_in": "r²SCAN+rVV10", "starting_structure": "a calculated one from the Alexandria database"}, "ground_state": {"method": "r²SCAN+rVV10", "program": "our DFT code", "energy_above_hull_meV_per_atom": 4, "magnetic_order": "none"}, "run_times": {"this_property": ["Our DFT code, r²SCAN+rVV10 single point with Bader charges (6 atoms, 243 k-points): 14 s on 4 vCPUs (Intel Xeon)."]}}